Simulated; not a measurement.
{"title": "H₂O breaking the last Ge–Ge back bond of (*Ge)GeHF₂, on Ge(111), with one H on each top Ge atom", "sort": "cleavage of the last back bond", "process": "chemical etching, by neutral molecules or atoms in a vacuum, with no ions, light or solvent", "equation": "(*Ge)GeHF₂ + H₂O(g) → *GeH + GeHF₂(OH)(g)", "notation": "A star marks an atom that is bound to the rest of the solid, a dot a dangling bond, and (g) one molecule or atom in the gas.", "surface": "Ge(111), with one H on each top Ge atom. In place of one H, a further Ge atom with H, F and F was bound to the surface.", "molecules": ["H₂O, water"], "series": [{"series": "A molecule breaks one of a surface atom's bonds (the proton's relay: none; the surface: Ge(111), with one H on each top Ge atom; the site: 1; the bond: to *Ge (a back bond); the atom's end groups: HF₂; the atom's bonds to the solid: 1; the added atom: Ge)", "what_changes": "the etchant", "here": "H₂O"}, {"series": "A molecule breaks one of a surface atom's bonds (the etchant: H₂O; the proton's relay: none; the surface: Ge(111), with one H on each top Ge atom; the site: 1; the bond: to *Ge (a back bond); the atom's bonds to the solid: 1; the added atom: Ge)", "what_changes": "the atom's end groups", "here": "HF₂"}], "method": {"slab": "The slab was cut from the bulk crystal, with 3 bilayers and an H-capped back. The lowest bilayer and its H are held. For this record DFT relaxed all but the 27 held atoms of the slab's 75 (Ge₅₅H₁₈F₂), in a periodic cell of 12.00 by 12.00 Å at 120° (1.25 nm²) that is 27.5 Å high. The cell's sides and the held atoms' places were set beforehand, with our DFT code, another plane-wave PAW code.", "dft": "Plane-wave PAW DFT in VASP 6.6.1, with a cutoff of 500 eV, a 2×2 mesh of k-points shifted from Γ by 0.5 and 0.5 of a step, Gaussian smearing of 0.01 eV and a dipole correction. Each gas is one molecule in a box, at the same cutoff. The PAW datasets are VASP's F_GW_new, Ge_GW, Ge_d, H_GW and O_GW_new, whose projectors are applied in real space on slabs. Of an element's two, the one with the d shell as valence is for its atoms in the bonds that the search named, those that leave, those bound to N, O or F before the step, and a gas's. Structures were converged on r²SCAN+rVV10's own forces, to 0.045 eV/Å unless a doubt says otherwise, by our optimiser, in which a learned potential only chooses the next point. Each energy is then a single point from a fresh start, with its total moment held at a whole number. Where a closed shell on a slab had orbitals that polarise easily, or a narrow gap, a start with opposed moments was tried too, and a triplet if that won, if the gap was narrow or, in r²SCAN+rVV10, if one atom had filled and empty levels close together. A molecule with a small gap was tried at other total moments. Other methods began from r²SCAN+rVV10's moments, and on a slab kept an open shell's total. The lowest state is given, and that search can miss a lower one. The values in HSE06-D3(BJ), rev-vdW-DF2 and RPBE are such single points on r²SCAN+rVV10's structures, and not those methods' own minima or saddles. RPBE has no dispersion term, so can put a state that dispersion binds, as it does a large adsorbed molecule, far too high. Short launches in RPBE start each run, seed its spins, and print the charges of r²SCAN+rVV10's orbitals, which they then hold still. Their energies and forces, of which VASP can warn, aren't used. HSE06's exact exchange is on VASP's coarser grid (PRECFOCK = Fast), which by an estimate puts about 1% of such cases off by 0.02 to 0.05 eV, or over 10% of a small value.", "search": "Paths were searched with the potential PET-MAD (PET-MAD-S 1.6, learned from r²SCAN without spin), with D3(BJ) added. From 1 choice of reacting atoms it relaxed 125 poses with the bonds half made, tried to climb from 17 of them to saddles, and drove the bonds from 10 other starts, and found 26 paths, repeats included. 6 of the lowest paths were then tried in DFT. The record gives one that runs downhill from the gas if there is one, and otherwise the lowest, preferring those without side reactions. Each saddle has a negative curvature in DFT, and was followed down on both sides. A lower path, or another reaction altogether, may exist. Any barrier between the gas and the path's start wasn't searched for in DFT. Beside those counts, a second search from 40 new starts, with another learned potential, offered DFT two further paths. The path that is given came from it. The lowest product was also sought by a second search, from new starts.", "clusters": "A value “on a cluster” is the slab's in HSE06-D3(BJ), plus the named method's less HSE06-D3(BJ)'s on H12F2Ge5O, which is cut from each structure around the reacting atoms, with H on its 9 cut bonds. A gas is its own cluster. Those runs are PySCF's, all-electron and scalar-relativistic (X2C), with density fitting and no counterpoise correction. The functionals are in x2c-TZVPPall with added diffuse functions, and the VV10 and rVV10 terms are evaluated on densities that were converged without them. Whatever the cluster leaves out, such as most of a molecule's binding by dispersion, stays the hybrid's. As a test of the cut, the change from r²SCAN+rVV10 to HSE06-D3(BJ) in the barrier differs by 0.00 eV between cluster and slab, or 0% of that value. In six steps of deposition, ωB97M-V's values on a cluster lay a mean 0.07 eV (6%) from its values on the whole slab in our DFT code, mostly binding more, and 0.19 eV (25%) for one adsorption.", "zero_point_terms": "They are harmonic, from the vibrations of 11 atoms at and around the reacting bonds, with all the others held. DFT's are from central differences of 0.03 Å, which soften the turning of an X–H, so that a free H₂'s or HF's reads up to about 200i cm⁻¹. "}, "known_errors": ["Where 17 saddles from the same search were set against experiments, mostly for small molecules on silicon and metals, r²SCAN+rVV10's energy from the gas was off by 0.38 eV on average (70% of their mean size), and too low in 16. Against seven measured activation energies of eliminations from silanes, halodisilanes and germanes in the gas, r²SCAN+rVV10 with zero-point terms was off by 0.18 eV on average (8%), and missed our mark on the changes between like reactions (0.28 eV off, or about 100% of their mean size). On those molecules ωB97M-V (7%) and CCSD(T) (5%) met our marks. The highest step of one atom's removal didn't predict the measured activation energies of eight whole etches of Si and SiO₂, and missed our mark. Three of those, all by halogens or their atoms, had a stage for which no path to a stable product was found, and the other five were off by 0.8 eV on average (about 80%). These checks, and any counts of repeated searches, are from calculations in our DFT code, another code. The quickest 26 of 28 steps that were searched afresh in both codes had the same sort of outcome, though in one a search found only a part of the path. Their r²SCAN+rVV10 barriers and other energies differed by a mean 0.018 eV (under 2%), and by at most 0.05 eV but for two reaction energies (0.13 and 0.28 eV), whose searches probably found different products. The other 2 weren't compared.", "In a random 44 steps with a whole barrier, a harder search from another seed moved that by a mean 0.04 eV (3%), and lowered no highest saddle by over 0.05 eV, but in two it found only a barrier 0.3 or 0.5 eV (5 or 48%) higher. Of eight with a partial or stray path, it lowered one by 1.05 eV (75% of those barriers' mean). Of 11 with no barrier, it gave a saddle in one. ", "Energies are electronic ones, extrapolated to no smearing, with no zero-point, thermal or entropy terms and no spin–orbit coupling. They hold for this slab and coverage, and the slab's size wasn't varied for this case."], "reacting_bonds": {"mechanism_searched": "The reacting Ge atom gains OH, and the Ge atom from which it parts gains H.", "site_and_mechanism": "directly", "bonds_to_form": ["Ge72–O76", "Ge46–H77"], "bonds_to_break": ["O76–H77", "Ge72–Ge46"]}, "outcome": "One saddle was found on the path.", "values": [{"quantity": "barrier", "definition": "The energy of the saddle less that of the path's start.", "eV": {"r²SCAN+rVV10": 1.82, "HSE06-D3(BJ)": 1.9, "rev-vdW-DF2": 1.72, "RPBE": 1.71, "ωB97M-V on a cluster": 2.03}, "agreement": "The slab's 3 methods with dispersion span 0.18 eV, or 10% of r²SCAN+rVV10's value.", "zero_point_term_to_add_eV": {"r²SCAN+rVV10": -0.13}}, {"quantity": "saddle's energy from the gas", "definition": "The energy of the saddle less that of the reactants apart. It's negative where the saddle lies below the gas's level.", "eV": {"r²SCAN+rVV10": 1.48, "HSE06-D3(BJ)": 1.64, "rev-vdW-DF2": 1.46, "RPBE": 1.81, "ωB97M-V on a cluster": 1.74}, "agreement": "The slab's 3 methods with dispersion agree on the sign, and span 0.18 eV, or 12% of r²SCAN+rVV10's value. RPBE, without dispersion, has the same sign as r²SCAN+rVV10.", "zero_point_term_to_add_eV": {"r²SCAN+rVV10": -0.07}}, {"quantity": "reverse barrier", "definition": "The energy of the saddle less that of the path's end.", "eV": {"r²SCAN+rVV10": 1.4, "HSE06-D3(BJ)": 1.47, "rev-vdW-DF2": 1.29, "RPBE": 1.5, "ωB97M-V on a cluster": 1.68}, "agreement": "The slab's 3 methods with dispersion span 0.18 eV, or 13% of r²SCAN+rVV10's value.", "zero_point_term_to_add_eV": {"r²SCAN+rVV10": -0.05}}, {"quantity": "largest rise", "definition": "Each method's own largest rise from one state to a later one, between the reactants and the products, among the states that it calculated. In r²SCAN+rVV10 it's from the path's start to the saddle.", "eV": {"r²SCAN+rVV10": 1.82, "HSE06-D3(BJ)": 1.9, "rev-vdW-DF2": 1.72, "RPBE": 1.81, "ωB97M-V on a cluster": 2.03}, "agreement": "The slab's 3 methods with dispersion span 0.18 eV, or 10% of r²SCAN+rVV10's value.", "zero_point_term_to_add_eV": {"r²SCAN+rVV10": -0.13}}, {"quantity": "adsorption energy", "definition": "The energy of the path's start less that of the reactants apart. It's negative where the gas binds, before it reacts. Only places near the reacting sites were searched.", "eV": {"r²SCAN+rVV10": -0.34, "HSE06-D3(BJ)": -0.26, "rev-vdW-DF2": -0.26, "RPBE": 0.1, "ωB97M-V on a cluster": -0.3}, "agreement": "The slab's 3 methods with dispersion agree on the sign, and span 0.08 eV, or 24% of r²SCAN+rVV10's value. RPBE, without dispersion, has the opposite sign to r²SCAN+rVV10.", "zero_point_term_to_add_eV": {"r²SCAN+rVV10": 0.06}}, {"quantity": "reaction energy", "definition": "The energy of the products apart less that of the reactants apart. It's negative where the step releases energy. The surface after was relaxed from this path's end, and may not be in its lowest form.", "eV": {"r²SCAN+rVV10": 0.3, "HSE06-D3(BJ)": 0.45, "rev-vdW-DF2": 0.36, "RPBE": 0.11, "ωB97M-V on a cluster": 0.32}, "agreement": "The slab's 3 methods with dispersion agree on the sign, and span 0.15 eV, or 50% of r²SCAN+rVV10's value. RPBE, without dispersion, has the same sign as r²SCAN+rVV10.", "zero_point_term_to_add_eV": {"r²SCAN+rVV10": -0.02}}, {"quantity": "reaction energy before anything leaves", "definition": "The energy of the path's end less that of the reactants apart.", "eV": {"r²SCAN+rVV10": 0.07, "HSE06-D3(BJ)": 0.17, "rev-vdW-DF2": 0.18, "RPBE": 0.31, "ωB97M-V on a cluster": 0.06}, "agreement": "The slab's 3 methods with dispersion agree on the sign, and span 0.11 eV. RPBE, without dispersion, has the same sign as r²SCAN+rVV10.", "zero_point_term_to_add_eV": {"r²SCAN+rVV10": -0.02}}, {"quantity": "desorption energy of what leaves", "definition": "The energy of the products apart less that of the path's end. It includes the surface's relaxation afterwards, and no barrier to it was searched for.", "eV": {"r²SCAN+rVV10": 0.23, "HSE06-D3(BJ)": 0.27, "rev-vdW-DF2": 0.18, "RPBE": -0.2, "ωB97M-V on a cluster": 0.26}, "agreement": "The slab's 3 methods with dispersion agree on the sign, and span 0.09 eV, or 39% of r²SCAN+rVV10's value. RPBE, without dispersion, has the opposite sign to r²SCAN+rVV10.", "zero_point_term_to_add_eV": {"r²SCAN+rVV10": -0.01}}], "rate_constants": {"about": "log₁₀ of rates in s⁻¹ over one saddle at one site, by harmonic transition-state theory. Each takes its method's energies, and r²SCAN+rVV10's quantum vibrations of the atoms that the zero-point terms cover, with those under 50 cm⁻¹ raised to that. The spread is that of the methods with dispersion. It isn't the whole error, since tunnelling, other paths, anharmonic motion and the other atoms' entropy are left out. None is given where a barrier is too low for the theory, or from a molecule that the method binds by under 3kT. They haven't been checked against measurements, and aren't rates of growth or etching.", "tables": [{"of": "From the gas over the saddle. It's for a free site and an ideal gas at 1 Torr, and holds while adsorbed molecules mostly desorb again. None is given where they would mostly fill the site.", "rates": [{"celsius": 25, "log10_per_second": {"r²SCAN+rVV10": -20.9, "HSE06-D3(BJ)": -23.6, "rev-vdW-DF2": -20.6, "RPBE": -26.5, "ωB97M-V on a cluster": -25.3}, "spread_in_decades": 4.7}, {"celsius": 250, "log10_per_second": {"r²SCAN+rVV10": -10.7, "HSE06-D3(BJ)": -12.3, "rev-vdW-DF2": -10.6, "RPBE": -13.9, "ωB97M-V on a cluster": -13.2}, "spread_in_decades": 2.6}, {"celsius": 600, "log10_per_second": {"r²SCAN+rVV10": -5.1, "HSE06-D3(BJ)": -6.0, "rev-vdW-DF2": -5.0, "RPBE": -7.0, "ωB97M-V on a cluster": -6.6}, "spread_in_decades": 1.6}]}, {"of": "From the path's start over the saddle. The molecule can desorb instead, so this doesn't rank gases by how readily they react.", "rates": [{"celsius": 25, "log10_per_second": {"r²SCAN+rVV10": -16.5, "HSE06-D3(BJ)": -17.9, "rev-vdW-DF2": -14.9, "RPBE": null, "ωB97M-V on a cluster": -20.1}, "spread_in_decades": 5.2}, {"celsius": 250, "log10_per_second": {"r²SCAN+rVV10": -4.4, "HSE06-D3(BJ)": -5.1, "rev-vdW-DF2": -3.5, "RPBE": null, "ωB97M-V on a cluster": -6.4}, "spread_in_decades": 2.9}, {"celsius": 600, "log10_per_second": {"r²SCAN+rVV10": 2.1, "HSE06-D3(BJ)": null, "rev-vdW-DF2": null, "RPBE": null, "ωB97M-V on a cluster": 0.9}}]}, {"of": "Backwards from the path's end over the saddle. The molecule can desorb instead, so this doesn't rank gases by how readily they react.", "rates": [{"celsius": 25, "log10_per_second": {"r²SCAN+rVV10": -11.0, "HSE06-D3(BJ)": -12.1, "rev-vdW-DF2": -9.1, "RPBE": null, "ωB97M-V on a cluster": -15.7}, "spread_in_decades": 6.6}, {"celsius": 250, "log10_per_second": {"r²SCAN+rVV10": -1.2, "HSE06-D3(BJ)": -1.8, "rev-vdW-DF2": 0.0, "RPBE": null, "ωB97M-V on a cluster": -3.8}, "spread_in_decades": 3.8}, {"celsius": 600, "log10_per_second": {"r²SCAN+rVV10": null, "HSE06-D3(BJ)": 3.7, "rev-vdW-DF2": null, "RPBE": null, "ωB97M-V on a cluster": 2.5}}]}]}, "notes": ["A separate search over sites and conformers found no product of this equation alone that lies more than 0.05 eV below this path's."], "states": {"about": "All of these are r²SCAN+rVV10's, unless a key names another method. An atom's number is its place in the cell, and a bonded neighbour is any atom within about 1.3 times the sum of the covalent radii, which at a saddle can be a mere contact. Energies count from the surface before the step, with any arriving gas far away. An imaginary wavenumber is from DFT's curvature along a direction that the optimiser's model gave, so its size is roughly a lower limit. Stiff vibrations are the harmonic ones above 1300 cm⁻¹, of the atoms around the reacting bonds alone. A slab's gap and edges are those of the whole thin slab at its k-points, surface states and underside included, so they aren't the material's own. Those points omit Γ, so they can overstate even the slab's gap, and serve only to compare states. Where a molecule has no bound empty level, its LUMO is a state of its box. The dipole is the whole cell's, and is positive where its positive end is on top. Bader's charges are left out where their basins were doubtful, and on a slab with covalent bonds between like atoms, where their signs can mislead. Hirshfeld's are on another scale, and are usually several times smaller. ", "in_order": [{"state": "the surface before the step", "is": "a minimum", "lengths_Å": {"Ge72–Ge46": 2.42}, "stiff_vibrations_per_cm": [2102], "bonded_neighbours_Å": {"Ge46": "Ge72 2.42, Ge40 2.44, Ge37 2.44, Ge39 2.44", "Ge72": "H73 1.53, F74 1.75, F75 1.75, Ge46 2.42"}, "hirshfeld_charges_e": {"Ge46": 0.0, "Ge72": 0.42}, "gap_eV": {"r²SCAN+rVV10": 1.48, "HSE06-D3(BJ)": 1.82}, "band_edges_from_the_vacuum_eV": {"r²SCAN+rVV10": {"highest_filled": -5.08, "lowest_empty": -3.6}, "HSE06-D3(BJ)": {"highest_filled": -5.27, "lowest_empty": -3.45}}, "dipole_e_Å": -0.27}, {"state": "the arriving gas", "is": "a molecule of H₂O", "lengths_Å": {"O76–H77": 0.96}, "stiff_vibrations_per_cm": [1629, 3778, 3882], "bonded_neighbours_Å": {"O76": "H77 0.96, H78 0.96", "H77": "O76 0.96"}, "hirshfeld_charges_e": {"O76": -0.31, "H77": 0.15}, "homo_lumo_gap_eV": {"r²SCAN+rVV10": 7.19, "HSE06-D3(BJ)": 7.95}}, {"state": "the path's start", "is": "a minimum", "energy_eV": -0.34, "lengths_Å": {"Ge72–O76": 2.67, "Ge46–H77": 3.91, "O76–H77": 0.96, "Ge72–Ge46": 2.42}, "stiff_vibrations_per_cm": [1604, 2145, 3720, 3819], "bonded_neighbours_Å": {"Ge46": "Ge72 2.42, Ge40 2.44, Ge37 2.45, Ge39 2.45", "Ge72": "H73 1.52, F75 1.76, F74 1.77, Ge46 2.42", "O76": "H77 0.96, H78 0.97", "H77": "O76 0.96"}, "hirshfeld_charges_e": {"Ge46": 0.01, "Ge72": 0.41, "O76": -0.26, "H77": 0.13}, "gap_eV": {"r²SCAN+rVV10": 1.48, "HSE06-D3(BJ)": 1.82}, "dipole_e_Å": -0.24}, {"state": "the saddle", "is": "a saddle", "energy_eV": 1.48, "lengths_Å": {"Ge72–O76": 1.89, "Ge46–H77": 1.95, "O76–H77": 1.16, "Ge72–Ge46": 3.08}, "angles_deg": {"H77–O76–Ge72": 88, "Ge46–Ge72–O76": 71, "O76–H77–Ge46": 156, "Ge72–Ge46–H77": 44}, "imaginary_wavenumber_per_cm": 841, "stiff_vibrations_per_cm": [1509, 2133, 3638], "bonded_neighbours_Å": {"Ge46": "H77 1.95, Ge39 2.45, Ge40 2.45, Ge37 2.46", "Ge72": "H73 1.52, F74 1.72, F75 1.73, O76 1.89", "O76": "H78 0.97, H77 1.16, Ge72 1.89", "H77": "O76 1.16, Ge46 1.95"}, "hirshfeld_charges_e": {"Ge46": -0.06, "Ge72": 0.58, "O76": -0.17, "H77": 0.06}, "gap_eV": {"r²SCAN+rVV10": 1.44, "HSE06-D3(BJ)": 1.79}, "dipole_e_Å": 0.15}, {"state": "the path's end", "is": "a minimum", "energy_eV": 0.07, "lengths_Å": {"Ge72–O76": 1.74, "Ge46–H77": 1.54, "O76–H77": 2.91, "Ge72–Ge46": 4.04}, "stiff_vibrations_per_cm": [2040, 2239, 3795], "bonded_neighbours_Å": {"Ge46": "H77 1.54, Ge40 2.43, Ge39 2.44, Ge37 2.44", "Ge72": "H73 1.51, F75 1.72, F74 1.73, O76 1.74", "O76": "H78 0.96, Ge72 1.74", "H77": "Ge46 1.54"}, "hirshfeld_charges_e": {"Ge46": 0.05, "Ge72": 0.6, "O76": -0.3, "H77": -0.07}, "gap_eV": {"r²SCAN+rVV10": 1.49, "HSE06-D3(BJ)": 1.82}, "dipole_e_Å": -0.05}, {"state": "the surface after the step", "is": "a minimum", "lengths_Å": {"Ge46–H77": 1.54}, "stiff_vibrations_per_cm": [2037], "bonded_neighbours_Å": {"Ge46": "H77 1.54, Ge39 2.44, Ge40 2.44, Ge37 2.44", "H77": "Ge46 1.54"}, "hirshfeld_charges_e": {"Ge46": 0.05, "H77": -0.06}, "gap_eV": {"r²SCAN+rVV10": 1.49, "HSE06-D3(BJ)": 1.82}, "band_edges_from_the_vacuum_eV": {"r²SCAN+rVV10": {"highest_filled": -4.69, "lowest_empty": -3.2}, "HSE06-D3(BJ)": {"highest_filled": -4.87, "lowest_empty": -3.05}}, "dipole_e_Å": 0.0}, {"state": "the leaving gas", "is": "a molecule of GeH₂OF₂", "lengths_Å": {"Ge72–O76": 1.74}, "stiff_vibrations_per_cm": [2251, 3806], "bonded_neighbours_Å": {"Ge72": "H73 1.51, F75 1.72, F74 1.72, O76 1.74", "O76": "H78 0.96, Ge72 1.74"}, "hirshfeld_charges_e": {"Ge72": 0.63, "O76": -0.3}, "homo_lumo_gap_eV": {"r²SCAN+rVV10": 7.51, "HSE06-D3(BJ)": 8.62}}]}, "structures": {"about": "Positions in Å of the reacting groups and the atoms that hold them, with the vacuum along +z. The minima and saddles are r²SCAN+rVV10's. The slab is periodic in its plane, so two bonded atoms may be printed a cell apart.", "the path's start": "Ge37 1.99 8.08 14.04; Ge39 4.00 4.61 14.08; Ge40 6.03 8.10 14.07; Ge46 4.02 6.95 14.81; Ge72 3.68 6.79 17.21; H73 3.34 7.86 18.24; F74 2.22 5.80 17.19; F75 4.78 5.63 17.95; O76 5.97 8.02 17.84; H77 6.70 8.34 17.29; H78 6.26 7.16 18.16", "the saddle": "Ge37 2.05 8.06 14.08; Ge39 3.99 4.65 14.09; Ge40 5.97 8.07 14.03; Ge46 4.03 6.92 15.00; Ge72 2.83 7.23 17.82; H73 2.16 8.48 17.28; F74 2.24 5.64 17.49; F75 2.59 7.25 19.53; O76 4.71 7.16 17.95; H77 4.73 6.95 16.81; H78 5.05 6.44 18.51", "the path's end": "Ge37 2.00 8.08 14.09; Ge39 4.00 4.61 14.07; Ge40 6.01 8.09 14.03; Ge46 4.03 6.92 14.83; Ge72 2.21 7.17 18.43; H73 2.06 8.38 17.55; F74 2.01 5.68 17.57; F75 0.95 7.09 19.61; O76 3.75 7.13 19.25; H77 4.11 6.94 16.37; H78 3.83 6.39 19.86"}, "run_times": ["relaxations with the learned potential PET-MAD and D3(BJ) (75 atoms): 61 s on 8 vCPUs (AMD EPYC).", "search for the step's paths with the learned potential PET-MAD and D3(BJ) (78 atoms): 1,341 s on 16 vCPUs (AMD EPYC).", "starts for a second search with the learned potential PET-MAD and D3(BJ) (78 atoms): 290 s on 8 vCPUs (AMD EPYC).", "searches for saddles and their ends with a learned potential, and not DFT (78 atoms): 57 s on one shared H100.", "single points on a second search's paths with the learned potential PET-MAD and D3(BJ) (78 atoms): 194 s on 4 vCPUs (AMD EPYC).", "search for the lowest product with the learned potential PET-MAD and D3(BJ) (78 atoms): 86 s on 16 vCPUs (AMD EPYC).", "first guesses at the step's saddles with the learned potential PET-MAD and D3(BJ) (78 atoms): 162 s on 16 vCPUs (AMD EPYC).", "relaxations with a learned potential, and not DFT (72 atoms): 11 s on one shared H100.", "checks of the proposed structures with the learned potential PET-MAD and D3(BJ) (78 atoms): 52 s on 8 vCPUs (Intel Xeon).", "single points of a molecule or a capped cluster in HSE06-D3(BJ), ωB97M-V, r²SCAN+rVV10, in a triple-zeta basis, in PySCF, 4 runs (17 to 20 atoms): 123 to 206 s each on 16 vCPUs (AMD EPYC, Intel Xeon).", "single points of a molecule or a capped cluster in HSE06-D3(BJ), ωB97M-V, r²SCAN+rVV10, in a triple-zeta basis, in PySCF, 3 runs (3 to 14 atoms): 12 to 61 s each on 8 vCPUs (AMD EPYC)."]}